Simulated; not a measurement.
{"material": "amorphous SiO₂/largely crystalline HfO₂ with an oxide layer of 50% Dy and 50% Po", "family": "dipole layers between amorphous silica and largely crystalline hafnia", "design": {"dopant": "Dy", "codopant": "Po", "share": 50}, "added_cations_1e14_per_cm2": {"Dy": 3.63, "Po": 3.63}, "method": "Learned potentials made this structure. NEP89 quenched the two films, and PET-MAD relaxed them, and then, with every mass set to 25 u, melted the middle of the stack at 5000 K, held it at 3200 K for 4.5 ps, cooled it to 1400 K in 9 ps and then to 100 K, and relaxed it. r²SCAN in our DFT code at 500 eV (PAW, Γ point, dipole correction) then relaxed it for up to 12 steps, towards 0.12 eV/Å. Atoms tagged 0 stayed where the potentials put them, and those tagged 2 moved as one body. The undoped stacks' and crystalline oxides' values were calculated beforehand in our DFT code, with the same PAW files. A threshold shift is the vacuum step of a blank, which is the same stack with a layer of HfO₂, less this stack's. The learned potential is poor for open 4f shells, so it melted Y in place of Dy, and only the DFT relaxation tells the two apart. There Dy is trivalent, with its 4f electrons held in the core, so their levels are left out of the gap.", "check_against_measurements": "This method missed its check: for six elements, differences between mean shifts were 0.32 V off, where 0.25 was allowed and predicting no change gives 0.44. That supports a large change's direction, and not its size. The other quantities are unchecked. Measured with Dy alone, in other stacks: about −0.25 V from a 1 nm cap, of which an unknown share reached the interface (Van Elshocht et al., Journal of Vacuum Science and Technology B 27, 209, 2009). No measured shift was compared for Po.", "limits": "There is no silicon channel, gate metal or fixed charge, and the layer was put at the interface by hand. The potentials have no explicit long-range electrostatics. PET-MAD's energies favour large dipoles more than r²SCAN's do, so it probably exaggerates differences between layers. The slab's free faces can set its gap. The melt's height is fixed by an assumed volume for each oxide, which the added thickness mostly repeats.", "note": "This is one small glass. Its step scatters from glass to glass by 0.6 to 1.2 V, depending on the layer, so only the mean of many is a prediction. A state's shares are as our DFT code divides it among the atoms, and another division would give other shares.", "caution": "Some of these results are doubtful; see the notes after them.", "zero_of_the_shifts": "The blank only adds HfO₂ to HfO₂, which should shift nothing, yet its vacuum step lies 0.26 ± 0.05 V from that of the stack with no layer, for an unknown cause. So the zero of these shifts is unsure by about that much, and those from the blank were mostly more negative than the measured ones.", "threshold_shift_of_all_cells_V": {"mean": -0.681, "standard_error": 0.073, "cells": 126, "mean_from_the_stack_with_no_layer": -0.402}, "r2SCAN": {"vacuum_step_hafnia_less_silica_eV": -1.829, "slab_gap_eV": 2.994, "highest_filled_state_shares": {"O": 0.94, "Si": 0.04, "Hf": 0.0, "Dy": 0.0, "Po": 0.01}, "lowest_empty_state_shares": {"O": 0.47, "Si": 0.02, "Hf": 0.05, "Dy": 0.01, "Po": 0.45}, "threshold_shift_V": -0.067, "largest_force_left_eV_per_angstrom": 0.056, "dopants": {"Dy": {"effective_coordination_number": 5.23, "oxygen_bond_angstrom": 2.268, "share_of_its_oxygens_on_Si": 0.64, "share_of_its_oxygens_on_Hf": 0.36}, "Po": {"effective_coordination_number": 4.53, "oxygen_bond_angstrom": 2.167, "share_of_its_oxygens_on_Si": 0.71, "share_of_its_oxygens_on_Hf": 0.29}}, "Si_O_Si_bridges": 36, "oxygens_on_one_Si": 24, "O_O_bonds": 0}, "structure_from_the_learned_potentials": {"cell_angstrom": [10.5, 10.5, 29.0], "elements": "O O O O Si Si O Si Si Si Si O O Si O O O O Si O O O Si O O O Si Si O Si Si Si Si O O O O Si O O O Si O Si O O O O Si O O O O O O Si Si O Si O O O O O Si O O O O Si O O Hf O O O O O O O O O O O O O O Hf O Hf O Hf O O Hf O O O O O Hf Hf O Hf O O O O O Hf O Hf Hf Hf O Hf O Hf O Hf O O O O O O Hf Hf Hf O Hf O O O Hf Hf Hf O O O O Hf Hf O O O O O Dy O O Po O O Dy O O Po O Po Dy O O O Dy Po", "tags": "1110011010111111010010010010010001010111011110111000001101001110101001011121111211222112221122121211212122222221122212121212111222121121211211121111111111111111111111", "positions_angstrom": [[0.788, 3.27, 10.554], [6.275, 3.997, 12.293], [0.663, 0.488, 14.695], [1.158, 9.436, 7.106], [10.282, 9.322, 7.913], [6.935, 5.504, 12.231], [7.459, 1.693, 12.352], [3.871, 9.848, 6.421], [2.806, 6.292, 11.62], [7.702, 5.45, 6.372], [3.063, 0.627, 8.946], [4.963, 1.164, 12.313], [2.997, 9.878, 13.759], [7.999, 9.182, 14.346], [2.388, 7.658, 12.447], [0.847, 4.09, 18.295], [6.388, 6.367, 6.173], [7.956, 0.4, 10.222], [8.786, 3.986, 8.765], [4.925, 8.612, 6.251], [10.215, 4.775, 8.869], [4.45, 1.598, 8.742], [5.206, 7.167, 6.934], [3.871, 2.944, 11.04], [5.641, 7.363, 8.499], [8.546, 9.056, 5.333], [5.723, 7.22, 14.659], [4.771, 2.083, 7.229], [7.656, 3.997, 5.638], [1.12, 4.628, 9.696], [1.164, 9.407, 5.495], [3.706, 4.853, 7.829], [9.131, 0.048, 5.736], [4.913, 4.912, 8.962], [3.899, 6.18, 6.893], [8.368, 3.382, 10.187], [9.299, 10.493, 7.365], [1.037, 7.989, 16.471], [3.0, 1.464, 15.362], [4.149, 7.633, 14.517], [9.624, 7.906, 7.452], [8.37, 0.418, 11.759], [1.48, 5.793, 10.806], [8.77, 3.469, 15.671], [3.06, 0.38, 10.583], [0.422, 7.996, 5.087], [1.705, 1.334, 8.544], [6.59, 6.097, 10.74], [5.321, 6.314, 9.731], [3.931, 3.467, 6.997], [6.352, 2.299, 7.097], [4.395, 0.877, 6.186], [0.125, 0.099, 5.029], [2.744, 9.601, 5.236], [6.473, 8.669, 14.731], [2.151, 0.705, 14.192], [9.46, 7.758, 5.816], [9.877, 1.085, 11.812], [7.792, 2.586, 6.443], [8.871, 6.288, 5.596], [8.32, 10.469, 15.301], [7.335, 2.926, 16.381], [8.12, 9.665, 12.787], [8.246, 1.367, 5.454], [3.466, 1.517, 11.668], [8.867, 2.793, 7.654], [4.026, 6.729, 10.62], [2.251, 5.004, 8.528], [7.91, 5.144, 7.978], [2.802, 8.26, 13.868], [3.472, 9.816, 8.009], [0.002, 9.616, 9.444], [10.007, 0.528, 16.34], [0.548, 2.474, 20.225], [1.472, 9.492, 23.968], [2.828, 5.092, 16.004], [5.907, 4.042, 18.4], [5.72, 0.775, 16.332], [0.406, 6.284, 19.367], [6.714, 5.994, 23.971], [3.168, 9.386, 20.296], [0.441, 4.159, 13.804], [1.786, 7.742, 22.151], [9.529, 9.497, 23.918], [9.526, 6.001, 23.926], [2.221, 7.839, 17.575], [0.342, 9.454, 19.911], [5.567, 0.744, 23.54], [4.316, 4.251, 21.958], [8.158, 5.998, 22.449], [5.74, 6.217, 20.076], [4.361, 7.773, 19.737], [4.316, 0.744, 21.953], [7.042, 4.246, 22.155], [7.055, 9.714, 18.808], [7.041, 0.746, 22.155], [6.223, 6.421, 13.355], [4.272, 6.004, 23.916], [8.543, 5.979, 20.32], [0.616, 1.038, 18.086], [5.57, 4.246, 23.543], [4.386, 0.46, 19.927], [7.04, 7.746, 22.158], [4.663, 4.769, 16.653], [1.79, 0.744, 22.151], [9.569, 0.746, 21.965], [9.528, 2.496, 23.92], [6.715, 9.496, 23.971], [1.787, 4.248, 22.145], [2.904, 9.494, 22.435], [4.273, 9.497, 23.908], [9.931, 0.706, 19.823], [1.918, 2.432, 18.729], [0.324, 0.744, 23.546], [9.568, 4.248, 21.966], [5.566, 7.745, 23.544], [3.229, 5.238, 12.744], [0.324, 4.245, 23.547], [5.753, 9.292, 20.303], [0.322, 7.743, 23.549], [9.928, 2.579, 16.266], [1.471, 5.991, 23.969], [8.369, 9.681, 20.35], [1.471, 2.498, 23.962], [8.588, 4.236, 18.349], [3.401, 0.911, 18.155], [4.45, 4.622, 19.83], [2.907, 5.996, 22.438], [8.156, 9.496, 22.447], [4.274, 2.496, 23.907], [9.948, 4.37, 19.806], [6.715, 2.495, 23.967], [3.321, 3.95, 18.221], [3.383, 2.405, 20.283], [8.159, 2.495, 22.446], [9.724, 7.856, 19.856], [2.906, 2.497, 22.433], [8.432, 2.494, 20.242], [8.507, 0.694, 18.155], [9.569, 7.743, 21.965], [4.182, 6.226, 18.143], [1.996, 5.784, 17.913], [7.418, 2.525, 18.475], [4.316, 7.744, 21.955], [8.549, 5.398, 12.588], [4.938, 3.523, 15.053], [5.884, 6.273, 15.996], [5.094, 9.124, 18.047], [7.27, 5.988, 18.478], [3.037, 6.029, 20.286], [0.016, 9.149, 16.83], [4.011, 10.272, 16.56], [8.136, 8.0, 18.443], [8.326, 2.987, 14.181], [9.623, 3.265, 12.207], [1.596, 8.109, 14.933], [6.123, 1.154, 19.184], [6.05, 2.44, 10.901], [8.918, 7.901, 14.654], [9.97, 6.107, 14.308], [10.234, 1.218, 9.549], [8.791, 5.104, 15.646], [2.344, 1.722, 12.888], [0.445, 6.452, 16.476], [2.63, 3.848, 14.124], [6.372, 2.042, 14.58]]}, "structure_after_r2SCAN": {"cell_angstrom": [10.5, 10.5, 29.0], "elements": "O O O O Si Si O Si Si Si Si O O Si O O O O Si O O O Si O O O Si Si O Si Si Si Si O O O O Si O O O Si O Si O O O O Si O O O O O O Si Si O Si O O O O O Si O O O O Si O O Hf O O O O O O O O O O O O O O Hf O Hf O Hf O O Hf O O O O O Hf Hf O Hf O O O O O Hf O Hf Hf Hf O Hf O Hf O Hf O O O O O O Hf Hf Hf O Hf O O O Hf Hf Hf O O O O Hf Hf O O O O O Dy O O Po O O Dy O O Po O Po Dy O O O Dy Po", "tags": "1110011010111111010010010010010001010111011110111000001101001110101001011121111211222112221122121211212122222221122212121212111222121121211211121111111111111111111111", "positions_angstrom": [[0.804, 3.303, 10.525], [6.256, 4.053, 12.238], [0.576, 0.626, 14.435], [1.158, 9.436, 7.106], [10.282, 9.322, 7.913], [6.937, 5.556, 12.152], [7.403, 1.762, 12.219], [3.871, 9.848, 6.421], [2.764, 6.414, 11.508], [7.702, 5.45, 6.372], [3.061, 0.631, 8.925], [4.922, 1.359, 12.273], [2.972, 10.045, 13.605], [7.978, 9.31, 14.122], [2.366, 7.829, 12.251], [0.83, 4.277, 18.033], [6.388, 6.367, 6.173], [7.8, 0.56, 10.04], [8.786, 3.986, 8.765], [4.925, 8.612, 6.251], [10.213, 4.762, 8.847], [4.45, 1.598, 8.742], [5.206, 7.167, 6.934], [3.849, 3.069, 10.888], [5.641, 7.363, 8.499], [8.546, 9.056, 5.333], [5.708, 7.371, 14.49], [4.771, 2.083, 7.229], [7.656, 3.997, 5.638], [1.119, 4.66, 9.672], [1.164, 9.407, 5.495], [3.706, 4.853, 7.829], [9.131, 0.048, 5.736], [4.923, 4.898, 8.953], [3.899, 6.18, 6.893], [8.323, 3.436, 10.183], [9.299, 10.493, 7.365], [0.994, 8.159, 16.237], [2.876, 1.621, 15.194], [4.137, 7.806, 14.326], [9.624, 7.906, 7.452], [8.281, 0.502, 11.557], [1.425, 5.873, 10.745], [8.721, 3.642, 15.464], [3.073, 0.439, 10.564], [0.422, 7.996, 5.087], [1.719, 1.353, 8.503], [6.584, 6.112, 10.665], [5.306, 6.322, 9.694], [3.931, 3.467, 6.997], [6.352, 2.299, 7.097], [4.395, 0.877, 6.186], [0.125, 0.099, 5.029], [2.744, 9.601, 5.236], [6.465, 8.804, 14.554], [2.078, 0.856, 14.0], [9.46, 7.758, 5.816], [9.795, 1.137, 11.617], [7.792, 2.586, 6.443], [8.871, 6.288, 5.596], [8.284, 10.632, 15.031], [7.279, 3.113, 16.146], [8.024, 9.73, 12.545], [8.246, 1.367, 5.454], [3.445, 1.671, 11.555], [8.867, 2.793, 7.654], [3.991, 6.785, 10.51], [2.251, 5.004, 8.528], [7.91, 5.144, 7.978], [2.787, 8.421, 13.67], [3.472, 9.816, 8.009], [-0.023, 9.662, 9.441], [9.947, 0.694, 16.1], [0.525, 2.653, 19.943], [1.458, 9.692, 23.675], [2.785, 5.265, 15.774], [5.879, 4.221, 18.146], [5.644, 0.927, 15.978], [0.382, 6.475, 19.105], [6.7, 6.194, 23.677], [3.169, 9.592, 19.991], [0.429, 4.323, 13.66], [1.772, 7.942, 21.858], [9.516, 9.697, 23.625], [9.512, 6.201, 23.632], [2.191, 8.024, 17.322], [0.318, 9.635, 19.638], [5.553, 0.944, 23.246], [4.303, 4.451, 21.665], [8.145, 6.197, 22.156], [5.727, 6.416, 19.771], [4.352, 7.968, 19.435], [4.302, 0.944, 21.66], [7.028, 4.446, 21.862], [7.033, 9.885, 18.497], [7.027, 0.945, 21.861], [6.223, 6.518, 13.231], [4.258, 6.204, 23.623], [8.517, 6.181, 20.017], [0.605, 1.198, 17.815], [5.556, 4.446, 23.249], [4.381, 0.665, 19.659], [7.026, 7.946, 21.864], [4.619, 4.931, 16.424], [1.776, 0.944, 21.858], [9.555, 0.946, 21.671], [9.514, 2.695, 23.626], [6.701, 9.696, 23.678], [1.773, 4.448, 21.852], [2.89, 9.693, 22.142], [4.259, 9.697, 23.615], [9.913, 0.88, 19.543], [1.888, 2.612, 18.457], [0.31, 0.944, 23.252], [9.554, 4.448, 21.672], [5.552, 7.945, 23.25], [3.213, 5.414, 12.663], [0.311, 4.445, 23.253], [5.733, 9.495, 19.992], [0.308, 7.943, 23.256], [9.882, 2.747, 16.055], [1.457, 6.19, 23.676], [8.343, 9.87, 20.046], [1.457, 2.698, 23.669], [8.566, 4.428, 18.067], [3.398, 1.089, 17.883], [4.434, 4.821, 19.563], [2.893, 6.196, 22.144], [8.143, 9.696, 22.154], [4.26, 2.696, 23.614], [9.916, 4.568, 19.522], [6.701, 2.695, 23.673], [3.298, 4.131, 17.962], [3.364, 2.601, 20.003], [8.145, 2.695, 22.152], [9.687, 8.046, 19.564], [2.892, 2.697, 22.14], [8.402, 2.688, 19.96], [8.484, 0.879, 17.857], [9.555, 7.942, 21.672], [4.15, 6.406, 17.869], [1.977, 5.97, 17.686], [7.39, 2.713, 18.206], [4.302, 7.944, 21.662], [8.548, 5.474, 12.454], [4.864, 3.676, 14.836], [5.885, 6.437, 15.829], [5.1, 9.245, 17.704], [7.242, 6.177, 18.148], [3.012, 6.222, 19.992], [-0.034, 9.314, 16.589], [3.973, 10.436, 16.31], [8.115, 8.185, 18.133], [8.318, 3.139, 13.978], [9.632, 3.315, 12.113], [1.558, 8.262, 14.704], [6.095, 1.322, 18.844], [6.042, 2.538, 10.783], [8.929, 8.052, 14.41], [9.955, 6.231, 14.122], [10.225, 1.266, 9.408], [8.743, 5.275, 15.447], [2.278, 1.883, 12.718], [0.401, 6.626, 16.237], [2.583, 3.971, 13.972], [6.32, 2.246, 14.318]]}, "notes_on_the_results": {"known_limit": "Where our DFT code holds a lanthanide's 4f shell in the core, it uses pslibrary's PAW files with an added f projector. That projector was set by agreement with VASP, so a repeat in VASP isn't wholly independent. "}, "run_times": ["melt and quench of 2 cells with the learned potential PET-MAD, 64 runs (166 atoms): 2,064 to 7,037 s each on 4 vCPUs (AMD EPYC, Intel Xeon).", "r²SCAN relaxation in our DFT code, 128 runs (166 atoms): 518 to 2,985 s each on 16 vCPUs (AMD EPYC, Intel Xeon).", "HSE06 single point in our DFT code, 4 runs (166 atoms): 875 to 1,582 s each on 16 vCPUs (AMD EPYC, Intel Xeon)."]}